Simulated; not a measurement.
{"material": "amorphous SiO₂/largely crystalline HfO₂ with an oxide layer of 50% In and 50% Li", "family": "dipole layers between amorphous silica and largely crystalline hafnia", "design": {"dopant": "Li", "codopant": "In", "share": 50}, "added_cations_1e14_per_cm2": {"In": 3.63, "Li": 3.63}, "method": "Learned potentials made this structure. NEP89 quenched the two films, and PET-MAD relaxed them, and then, with every mass set to 25 u, melted the middle of the stack at 5000 K, held it at 3200 K for 4.5 ps, cooled it to 1400 K in 9 ps and then to 100 K, and relaxed it. r²SCAN at 500 eV (PAW, Γ point, dipole correction) then relaxed it for up to 12 steps, towards 0.12 eV/Å. Atoms tagged 0 stayed where the potentials put them, and those tagged 2 moved as one body. The undoped stacks' and crystalline oxides' values were calculated beforehand in the DFT code, with the same PAW files. A threshold shift is the vacuum step of a blank, which is the same stack with a layer of HfO₂, less this stack's.", "check_against_measurements": "This method missed its check: for six elements, differences between mean shifts were 0.32 V off, where 0.25 was allowed and predicting no change gives 0.44. That supports a large change's direction, and not its size. The other quantities are unchecked. No measured shift was compared for In. No measured shift was compared for Li.", "limits": "There is no silicon channel, gate metal or fixed charge, and the layer was put at the interface by hand. The potentials have no explicit long-range electrostatics. PET-MAD's energies favour large dipoles more than r²SCAN's do, so it probably exaggerates differences between layers. The slab's free faces can set its gap. The melt's height is fixed by an assumed volume for each oxide, which the added thickness mostly repeats.", "note": "This is one small glass. Its step scatters from glass to glass by 0.6 to 1.2 V, depending on the layer, so only the mean of many is a prediction. A state's shares are as the DFT code divides it among the atoms, and another division would give other shares.", "zero_of_the_shifts": "The blank only adds HfO₂ to HfO₂, which should shift nothing, yet its vacuum step lies 0.26 ± 0.05 V from that of the stack with no layer, for an unknown cause. So the zero of these shifts is unsure by about that much, and those from the blank were mostly more negative than the measured ones.", "threshold_shift_of_all_cells_V": {"mean": -0.662, "standard_error": 0.074, "cells": 127, "mean_from_the_stack_with_no_layer": -0.394}, "r2SCAN": {"vacuum_step_hafnia_less_silica_eV": -0.153, "slab_gap_eV": 3.343, "highest_filled_state_shares": {"Si": 0.04, "O": 0.94, "Hf": 0.0, "In": 0.0, "Li": 0.02}, "lowest_empty_state_shares": {"Si": 0.03, "O": 0.56, "Hf": 0.1, "In": 0.29, "Li": 0.02}, "threshold_shift_V": -1.355, "largest_force_left_eV_per_angstrom": 0.08, "dopants": {"In": {"effective_coordination_number": 4.41, "oxygen_bond_angstrom": 2.091, "share_of_its_oxygens_on_Si": 0.35, "share_of_its_oxygens_on_Hf": 0.76}, "Li": {"effective_coordination_number": 2.46, "oxygen_bond_angstrom": 1.877, "share_of_its_oxygens_on_Si": 0.4, "share_of_its_oxygens_on_Hf": 0.7}}, "Si_O_Si_bridges": 43, "oxygens_on_one_Si": 10, "O_O_bonds": 0}, "structure_from_the_learned_potentials": {"cell_angstrom": [10.5, 10.5, 28.0], "elements": "Si O O O O O O Si O Si O O Si O Si Si O O O O O O O Si O Si Si Si O Si O O Si O Si O O O Si Si O O O O O O Si Si O O O O O O Si Si O O O O O Si Si O O O O Si O Si O Si O Hf Hf O Hf Hf Hf O O Hf Hf O O Hf Hf O Hf O O O O O O O Hf O Hf Hf O O O Hf O O O O O O Hf O O Hf O O O Hf O O O Hf O O O Hf O Hf O O O O O O O Hf Hf O Hf Hf O O O O In Li O Li O O In In O Li O In Li O O O", "tags": "0001010101010001011001101010100111000001011010011110001100101100101111101222212122212212112121222111122122112211111112222221122111212121122121111111111111111111", "positions_angstrom": [[4.192, 7.309, 6.202], [10.113, 2.678, 6.878], [5.676, 0.878, 5.08], [3.83, 7.734, 11.849], [7.445, 2.252, 6.585], [3.355, 9.322, 13.924], [2.158, 2.069, 6.356], [5.317, 8.465, 11.73], [2.629, 6.923, 5.974], [1.959, 2.247, 12.084], [1.363, 6.406, 8.302], [2.151, 5.905, 10.778], [7.486, 5.762, 8.536], [6.693, 7.176, 8.423], [5.198, 10.013, 5.899], [8.867, 0.2, 9.672], [8.448, 8.192, 6.335], [7.686, 5.218, 10.036], [8.962, 5.734, 12.36], [10.499, 6.681, 5.935], [5.989, 3.708, 5.212], [4.399, 5.21, 12.131], [2.296, 9.232, 10.02], [3.377, 1.341, 7.152], [2.172, 0.867, 12.84], [1.363, 6.176, 6.674], [9.136, 5.556, 13.981], [5.959, 2.256, 5.962], [5.351, 8.641, 10.06], [1.162, 3.162, 7.038], [6.44, 9.789, 6.92], [0.962, 9.949, 14.774], [0.891, 9.088, 10.666], [0.987, 9.11, 12.328], [8.837, 1.728, 7.182], [5.156, 6.067, 5.842], [8.263, 9.516, 8.738], [6.666, 4.734, 7.582], [5.213, 7.354, 9.04], [0.859, 6.269, 9.851], [4.788, 8.552, 5.296], [5.724, 1.743, 18.352], [4.587, 6.108, 9.811], [4.737, 2.256, 7.062], [8.016, 0.231, 11.045], [1.644, 3.34, 8.593], [6.424, 5.077, 5.988], [6.7, 0.736, 11.793], [5.761, 9.969, 12.277], [1.983, 3.475, 13.086], [10.344, 10.241, 10.093], [8.926, 6.031, 7.853], [8.643, 1.626, 8.79], [3.774, 10.405, 6.568], [7.918, 3.166, 13.01], [8.951, 4.846, 11.007], [4.245, 7.67, 7.799], [7.83, 5.786, 5.487], [6.235, 7.351, 12.419], [1.404, 4.589, 6.351], [4.483, 2.422, 13.729], [1.909, 9.859, 13.443], [8.938, 6.659, 6.342], [8.978, 0.225, 6.57], [10.304, 5.048, 10.153], [2.813, 1.052, 8.649], [0.167, 7.64, 10.326], [2.113, 2.203, 9.64], [0.945, 2.028, 10.783], [3.657, 6.265, 11.166], [8.656, 3.315, 11.563], [8.029, 9.513, 7.128], [5.588, 10.396, 16.317], [9.353, 1.521, 22.494], [4.105, 9.354, 21.393], [0.606, 7.915, 22.917], [5.854, 1.519, 22.494], [5.841, 10.11, 18.455], [9.353, 6.77, 22.492], [3.477, 1.581, 15.859], [2.355, 8.238, 21.1], [7.602, 9.357, 21.396], [2.354, 6.767, 22.49], [3.812, 6.781, 18.893], [0.6, 5.475, 22.859], [0.604, 4.104, 21.391], [9.194, 5.171, 18.735], [7.599, 5.477, 22.866], [2.473, 8.4, 18.612], [2.738, 9.27, 16.854], [7.605, 2.669, 22.92], [10.259, 0.705, 17.126], [5.854, 2.99, 21.104], [3.181, 2.574, 10.871], [7.605, 7.919, 22.92], [4.103, 7.916, 22.918], [7.602, 4.107, 21.394], [9.018, 3.773, 14.123], [5.888, 6.349, 18.939], [3.828, 2.55, 17.826], [7.638, 9.771, 19.178], [2.354, 2.987, 21.099], [4.102, 2.666, 22.918], [5.624, 1.602, 15.196], [7.599, 0.228, 22.868], [9.342, 0.268, 20.909], [4.057, 4.047, 19.223], [8.804, 8.611, 16.402], [0.606, 2.666, 22.918], [2.349, 0.263, 20.908], [2.386, 5.238, 18.654], [5.946, 8.105, 17.762], [5.783, 7.418, 15.23], [3.021, 3.487, 14.87], [4.077, 5.14, 14.652], [1.079, 2.41, 15.462], [7.474, 2.12, 15.911], [0.604, 9.354, 21.392], [9.352, 8.242, 21.105], [5.849, 0.267, 20.908], [0.6, 0.225, 22.861], [4.104, 4.105, 21.391], [2.35, 5.513, 20.907], [6.304, 5.323, 17.284], [0.594, 4.456, 19.236], [5.854, 6.767, 22.493], [5.848, 5.516, 20.906], [6.874, 3.329, 17.574], [2.371, 1.315, 18.17], [7.855, 6.85, 18.827], [4.104, 0.224, 22.864], [9.228, 5.929, 16.946], [5.855, 8.24, 21.105], [0.718, 9.339, 19.186], [9.341, 5.517, 20.907], [7.558, 7.09, 16.582], [1.649, 0.631, 16.342], [9.353, 2.992, 21.105], [2.354, 1.518, 22.491], [5.733, 5.951, 13.825], [4.103, 5.474, 22.863], [4.129, 9.483, 19.281], [7.417, 4.271, 19.338], [8.907, 3.412, 17.63], [4.374, 8.799, 15.624], [1.261, 0.91, 19.486], [7.277, 1.605, 13.185], [10.138, 8.452, 14.804], [6.609, 4.12, 13.086], [10.372, 6.348, 14.536], [9.395, 9.588, 18.13], [4.953, 3.276, 11.885], [5.898, 1.796, 10.919], [3.705, 9.792, 9.259], [1.441, 6.823, 17.863], [9.599, 2.438, 15.978], [0.384, 6.381, 16.305], [7.713, 6.0, 14.688], [5.205, 3.194, 16.298], [2.686, 4.088, 16.982]]}, "structure_after_r2SCAN": {"cell_angstrom": [10.5, 10.5, 28.0], "elements": "Si O O O O O O Si O Si O O Si O Si Si O O O O O O O Si O Si Si Si O Si O O Si O Si O O O Si Si O O O O O O Si Si O O O O O O Si Si O O O O O Si Si O O O O Si O Si O Si O Hf Hf O Hf Hf Hf O O Hf Hf O O Hf Hf O Hf O O O O O O O Hf O Hf Hf O O O Hf O O O O O O Hf O O Hf O O O Hf O O O Hf O O O Hf O Hf O O O O O O O Hf Hf O Hf Hf O O O O In Li O Li O O In In O Li O In Li O O O", "tags": "0001010101010001011001101010100111000001011010011110001100101100101111101222212122212212112121222111122122112211111112222221122111212121122121111111111111111111", "positions_angstrom": [[4.192, 7.309, 6.202], [10.113, 2.678, 6.878], [5.676, 0.878, 5.08], [3.777, 7.774, 11.813], [7.445, 2.252, 6.585], [3.199, 9.299, 13.94], [2.158, 2.069, 6.356], [5.272, 8.486, 11.7], [2.629, 6.923, 5.974], [1.842, 2.22, 12.067], [1.363, 6.406, 8.302], [2.077, 5.952, 10.773], [7.486, 5.762, 8.536], [6.693, 7.176, 8.423], [5.198, 10.013, 5.899], [8.834, 0.208, 9.679], [8.448, 8.192, 6.335], [7.652, 5.21, 10.027], [8.882, 5.724, 12.339], [10.499, 6.681, 5.935], [5.989, 3.708, 5.212], [4.29, 5.226, 12.098], [2.189, 9.115, 9.857], [3.377, 1.341, 7.152], [2.039, 0.83, 12.801], [1.363, 6.176, 6.674], [8.972, 5.56, 13.967], [5.959, 2.256, 5.962], [5.316, 8.659, 10.029], [1.162, 3.162, 7.038], [6.44, 9.789, 6.92], [0.741, 9.912, 14.657], [0.818, 9.038, 10.586], [0.964, 9.037, 12.227], [8.837, 1.728, 7.182], [5.156, 6.067, 5.842], [8.263, 9.516, 8.738], [6.666, 4.734, 7.582], [5.213, 7.354, 9.04], [0.792, 6.265, 9.829], [4.788, 8.552, 5.296], [5.406, 1.716, 18.278], [4.542, 6.126, 9.799], [4.737, 2.256, 7.062], [7.949, 0.231, 11.024], [1.644, 3.34, 8.593], [6.424, 5.077, 5.988], [6.629, 0.757, 11.752], [5.692, 9.991, 12.246], [1.802, 3.463, 13.044], [10.305, 10.244, 10.097], [8.926, 6.031, 7.853], [8.643, 1.626, 8.79], [3.774, 10.405, 6.568], [7.804, 3.172, 12.969], [8.91, 4.828, 11.001], [4.245, 7.67, 7.799], [7.83, 5.786, 5.487], [6.176, 7.35, 12.362], [1.404, 4.589, 6.351], [4.311, 2.418, 13.657], [1.774, 9.816, 13.394], [8.938, 6.659, 6.342], [8.978, 0.225, 6.57], [10.265, 5.021, 10.142], [2.813, 1.052, 8.649], [0.036, 7.618, 10.251], [2.077, 2.187, 9.635], [0.874, 2.007, 10.728], [3.588, 6.302, 11.135], [8.603, 3.303, 11.552], [8.029, 9.513, 7.128], [5.305, 10.357, 16.289], [9.009, 1.494, 22.419], [3.761, 9.328, 21.318], [0.262, 7.889, 22.842], [5.51, 1.493, 22.419], [5.51, 10.086, 18.404], [9.009, 6.744, 22.418], [3.208, 1.549, 15.774], [2.011, 8.211, 21.025], [7.259, 9.331, 21.321], [2.01, 6.741, 22.415], [3.489, 6.738, 18.826], [0.256, 5.448, 22.784], [0.26, 4.077, 21.316], [8.872, 5.141, 18.671], [7.255, 5.45, 22.791], [2.147, 8.365, 18.56], [2.419, 9.218, 16.8], [7.261, 2.643, 22.845], [9.995, 0.669, 17.038], [5.51, 2.963, 21.03], [3.104, 2.551, 10.886], [7.261, 7.892, 22.845], [3.759, 7.889, 22.844], [7.258, 4.08, 21.319], [8.847, 3.791, 14.118], [5.548, 6.275, 18.851], [3.529, 2.522, 17.76], [7.307, 9.732, 19.097], [2.01, 2.961, 21.024], [3.758, 2.64, 22.843], [5.358, 1.537, 15.15], [7.255, 0.201, 22.794], [8.998, 0.242, 20.834], [3.745, 4.021, 19.149], [8.531, 8.606, 16.347], [0.262, 2.639, 22.843], [2.005, 0.237, 20.833], [2.061, 5.205, 18.586], [5.58, 8.062, 17.663], [5.597, 7.429, 15.132], [2.848, 3.51, 14.833], [3.916, 5.144, 14.598], [0.812, 2.388, 15.397], [7.182, 2.116, 15.847], [0.26, 9.327, 21.317], [9.008, 8.215, 21.03], [5.505, 0.24, 20.833], [0.256, 0.198, 22.786], [3.76, 4.078, 21.316], [2.006, 5.486, 20.832], [5.997, 5.297, 17.163], [0.269, 4.423, 19.163], [5.51, 6.741, 22.418], [5.504, 5.49, 20.832], [6.558, 3.315, 17.495], [2.093, 1.273, 18.078], [7.501, 6.828, 18.734], [3.76, 0.198, 22.789], [8.946, 5.913, 16.9], [5.511, 8.214, 21.03], [0.394, 9.322, 19.116], [8.997, 5.49, 20.832], [7.284, 7.087, 16.537], [1.386, 0.609, 16.235], [9.009, 2.965, 21.03], [2.01, 1.492, 22.416], [5.58, 5.953, 13.766], [3.759, 5.447, 22.788], [3.796, 9.454, 19.211], [7.05, 4.272, 19.253], [8.592, 3.39, 17.584], [4.126, 8.699, 15.682], [0.967, 0.858, 19.379], [7.192, 1.616, 13.127], [9.896, 8.447, 14.786], [6.497, 4.127, 13.003], [10.189, 6.377, 14.526], [9.084, 9.607, 18.075], [4.863, 3.278, 11.849], [5.836, 1.81, 10.864], [3.614, 9.674, 9.13], [1.119, 6.79, 17.821], [9.337, 2.422, 15.957], [0.095, 6.378, 16.295], [7.531, 5.998, 14.628], [4.89, 3.156, 16.218], [2.409, 4.079, 16.9]]}, "run_times": ["melt and quench of 2 cells with the learned potential PET-MAD, 64 runs (160 atoms): 4,083 to 8,524 s each on 4 vCPUs (AMD EPYC).", "r²SCAN relaxation, 127 runs (160 atoms): 105 to 904 s each on 16 vCPUs (AMD EPYC, Intel Xeon).", "HSE06 single point, 4 runs (160 atoms): 442 to 1,433 s each on 16 vCPUs (AMD EPYC, Intel Xeon)."]}